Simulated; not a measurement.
{"formula": "Ni7AlGe2", "space_group": "I4/mmm", "property": "electric field gradients and quadrupole couplings", "method": {"name": "r²SCAN", "program": "our DFT code", "known_error": "In our tests on 74 crystals, 83 quadrupole couplings of various elements lay typically 10% from the measured ones, and within 25% four times in five, though small ones can be far off."}, "notes": ["The gradients are for atoms at rest. Vzz is the tensor's principal value of largest size. A coupling is the size of eQVzz/h, for the isotope's tabulated quadrupole moment Q (Stone, IAEA, INDC(NDS)-0833, 2021). A site's number counts its element's sites in the structure's order."], "caution": "Some of these results are doubtful; see the notes after them.", "structure": {"cell": {"a": 3.685, "c": 18.05}, "sites": [["Ni", "2a", 0, 0, 0], ["Ni", "4d", 0, 0.5, 0.25], ["Ni", "8g", 0, 0.5, 0.0919], ["Al", "2b", 0, 0, 0.5], ["Ge", "4e", 0, 0, 0.1702]], "relaxed_in": "r²SCAN", "starting_structure": "a calculated one from the Alexandria database"}, "values": {"sites": {"Ni1": {"Vzz_1e21_V_per_m2": -1.74, "asymmetry": 0.0, "isotope": "61Ni", "quadrupole_coupling_size_MHz": 6.81, "highest_NQR_line_MHz": 3.4}, "Ni2": {"Vzz_1e21_V_per_m2": 0.94, "asymmetry": 0.0, "isotope": "61Ni", "quadrupole_coupling_size_MHz": 3.67, "highest_NQR_line_MHz": 1.84}, "Ni3": {"Vzz_1e21_V_per_m2": 1.84, "asymmetry": 0.42, "isotope": "61Ni", "quadrupole_coupling_size_MHz": 7.22, "highest_NQR_line_MHz": 3.72}, "Al": {"Vzz_1e21_V_per_m2": -0.65, "asymmetry": 0.0, "Vzz_axis": "along c", "isotope": "27Al", "quadrupole_coupling_size_MHz": 2.31, "highest_NQR_line_MHz": 0.694}, "Ge": {"Vzz_1e21_V_per_m2": -0.11, "asymmetry": 0.0, "isotope": "73Ge", "quadrupole_coupling_size_MHz": 0.538, "highest_NQR_line_MHz": 0.09}}}, "ground_state": {"method": "r²SCAN", "program": "our DFT code", "energy_above_hull_meV_per_atom": 87, "magnetic_order": "none"}, "notes_on_the_results": {"notes": ["By Löwdin's projections, Al's p orbital along the axis of Vzz holds 0.91 electrons, and the two across it 0.85 each on average. These counts move charge from anions to cations, so they compare only between sites with like neighbours, and to about 0.03 electron. In our tests an imbalance of under 0.2 electron followed the gradient poorly.", "The gradient at Ni1, Ni2 and Ni3 is less sure than the known error says. In our repeats of gradients over 0.3 × 10²¹ V/m² that passed our other checks, our DFT code's and VASP's sizes differed by over a quarter at 17 of 48 sites of Ni and 12 of 44 of Ir, against 4% of all others.", "At Ni1, Ni2, Ni3 and Ge, a coarser mesh of k-points may change the gradient by up to a quarter, or by 0.04 × 10²¹ V/m² where it is small."]}, "run_times": {"this_property": ["Our DFT code, r²SCAN single point with electric field gradients (10 atoms, 3,456 k-points): 56 s on 16 vCPUs (Intel Xeon).", "Our DFT code, r²SCAN single point with electric field gradients (10 atoms, 1,600 k-points): 84 s on 4 vCPUs (Intel Xeon).", "Our DFT code, r²SCAN single point (10 atoms, 800 k-points): 60 s on 4 vCPUs (Intel Xeon).", "Together these used 25 vCPU-minutes."]}}